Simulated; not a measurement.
{"formula": "Ca2BiPdO6", "space_group": "P2_1/c", "property": "magnetic ground state among collinear orders", "method": {"name": "r²SCAN", "program": "dft", "known_error": "On oxides and halides that come out as metals without a U in our tests, it told rightly whether a magnet has a net moment or is an antiferromagnet in 25 of 44, and gave moments to 32 of 38 that have no magnetic order. Its competing phases and elements may have used any of our builds. Put on one zero, their energies agreed within 0.13 meV per atom in nine of ten, but about one magnetic run in fifty ended in another state."}, "notes": ["The values leave out spin–orbit coupling."], "structure": {"cell": {"a": 5.558, "b": 5.783, "c": 9.622, "beta": 124.31}, "sites": [["Ca", "4e", 0.2711, 0.0615, 0.7523], ["Bi", "2a", 0, 0, 0], ["Pd", "2d", 0.5, 0, 0.5], ["O", "4e", 0.1456, 0.0463, 0.2595], ["O", "4e", 0.263, 0.6939, 0.0594], ["O", "4e", 0.371, 0.2052, 0.0576]], "relaxed_in": "r²SCAN", "starting_structure": "a calculated one from the Alexandria database"}, "values": {"magnetic_order": "none", "kind_of_order_is_decided_in_this_method": true, "net_moment_μB_per_formula_unit": 0.0}, "ground_state": {"method": "r²SCAN", "program": "dft", "energy_above_hull_meV_per_atom": 45}, "notes_on_the_results": {"notes": ["No lower state came from starting with parallel or opposed spins. The first, coarse run had moments, which died in the relaxation."]}}